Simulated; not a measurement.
{"property": "core-level binding energies and their shifts (XPS)", "surface": "Ge(100)-(2×1), with one H on each dimer atom", "species": "What this step leaves on the surface.", "step": "Ligand exchange on a hydrogen-ended face, on Ge(100)-(2×1), with one H on each dimer atom: MgCp₂ binds at Ge–H and loses Cp as CpH", "equation": "Ge–H* + MgCp₂ → Ge–Mg(C₅H₅)* + CpH", "notation": "A star marks what is bound to the surface. Cp is cyclopentadienyl.", "molecules": ["MgCp₂, bis(cyclopentadienyl)magnesium", "CpH, cyclopentadiene"], "structure_from": "r²SCAN+rVV10 in our DFT code relaxed it, after a search with a learned potential. In that functional the step's energy is +0.44 eV, where a negative one is downhill. That doesn't show that the step occurs, and the product may have lower forms.", "series": ["Core levels after a step on several surfaces: MgCp₂ binds at X–H and loses Cp as CpH, changing the surface"], "slab": "The slab was cut from the bulk crystal, with 7 atomic layers and an H-capped back. The lowest 2 layers and their H are held. Here its cell has 56 Ge, 28 H, Mg and 5 C in all, on 1.28 nm², which makes 0.78 of the added species per nm².", "definition": "A binding energy is the energy that takes one electron out of that atom's core shell, with the other electrons relaxed and the nuclei held, as in the main line of an X-ray photoelectron spectrum (XPS). It counts from the clean face's vacuum level, with the substrate's own lines held where they are on the clean face, as spectra are aligned in practice. A measured spectrum counts from the sample's Fermi level, and so lies several eV lower, so it's the distances between the lines here, the substrate's included, that compare with one. A shift is this line less the other, so that a positive one is a higher binding energy. Its initial-state part is the change in the depth of the shell's Kohn–Sham level without a hole, and its final-state part is the rest, which is negative where the hole is better screened. Satellites, multiplets and vibrations are left out.", "method": "Plane-wave PAW DFT in VASP 6.6.1, in r²SCAN, HSE06 and PBEsol, all on that one structure, with a cutoff of 450 eV, real-space projectors, Gaussian smearing of 0.05 eV, a shifted 2×2 mesh, and the Coulomb kernel cut off across the vacuum. The PAW files are Ge_d, H, Mg_GW and C. Each energy is the difference of two self-consistent total energies, with and without the hole (ΔSCF). The hole is spherical and has no spin, and the rest of the core is frozen. The runs have no spin. The electron leaves the slab. Our own classical correction turns the thin slab, with a hole in every cell, into a thick solid with one hole. It treats the hole as a charge in a layered dielectric (after Komsa and Pasquarello, Phys. Rev. Lett. 110, 095505, 2013), whose permittivity is the slab's own answer to a field in r²SCAN. With a hole the bands' fillings are held, with few or no empty bands, so VASP's warnings of too few bands and of their order are expected. The energy is minimised until a step gains under 3 meV, or for at most 16 steps (twice, if those still gain over 30), in PBEsol from the ground state's orbitals, and then in each other functional from the last one's. That aims at the state which grows out of the ground state, though where the hole pulls an empty level down, electrons can drift into it. Ge's 3d shell is in the valence, so a hole in its 3p shell stands in for one in 3d. HSE06 took one point of that mesh, plus r²SCAN's change from there to the whole mesh. Charges are Bader's, from critic2, and count the hole's own. They're only a rough guide to a shift, since a hole makes its atom's basin swell, and the border between two atoms of one element moves easily. So a species' gain of Bader electrons overstates what the hole draws from the slab, most of all where its atom is bonded to the surface. A bond here is a distance within about 0.4 Å of the sum of two covalent radii.", "scale": "The calculation gives only differences, so each functional is made to match one measured line of each element, which no shift depends on: Mg 2p3/2 at 49.5 eV from the Fermi level in magnesium (as given by the X-Ray Data Booklet), with HSE06 made to match r²SCAN on MgCp2 gas instead; C 1s at 290.84 eV in CH4 gas (as given by Wang and Chong, 2025); Ge 3d5/2 at 36.85 eV in GeH4 gas (our estimate from the unresolved doublet's 36.9 eV in Perry and Jolly, 1973, on a later calibration). ", "known_errors": "Our lab check was on bare and ended faces of Si, Ge, diamond and SiC, small organic molecules on Si and Ge, and bare III–V faces. r²SCAN missed 31 measured shifts between two lines of one element in one sample by 0.12 eV on average, or 25% of their mean size (HSE06 by 0.12 eV and PBEsol by 0.14 eV), and by 0.6 at most, and had the right sign in 24 of the 25 of 0.2 eV or more. It missed 6 distances between lines of unlike elements by 0.17 eV on average, or 0.06% (HSE06 by 0.16 eV and PBEsol by 0.24 eV), and by 0.3 at most. In a change of those from one species or surface to another it missed by 0.23 eV, or 25% of the changes' mean size. That met our own marks. It had no case like this one, with such a species on this sort of substrate, so these values' errors may be larger. The scale of Mg is set in a metallic crystal, and carries over to other materials less well. On such scales r²SCAN's binding energies of gases were off from measurements by -0.1 to +0.1 eV for Sn, -1.2 to -0.3 eV for Ti, -1.1 to -0.3 eV for Cr, +0.3 to +0.4 eV for Fe and +0.2 to +0.9 eV for Co (at most 0.3%), and no other element was tested. A distance between such a line and another element's has that error too, and shifts between like compounds should be surer. On the molecules by which we chose the PAW files, r²SCAN's shifts differed on average from those of all-electron PySCF, whose whole core relaxes, by 0.29 eV for Mg (12%; 4 molecules; 0.07 eV in the final-state part alone), 0.05 eV for C (1%; 10 molecules; 0.03 eV in the final-state part alone) and 0.04 eV for Ge (1%; 5 molecules; 0.10 eV in the final-state part alone). In tests on a few insulators and semiconductors, a line moved by 0.03 eV on average and 0.16 at most with the holes twice as far apart, at the same coverage (21 holes, in PBEsol); by 0.03 eV on average and 0.10 at most with a thicker slab (9 holes, in PBEsol); by 0.01 eV on average and 0.08 at most with a finer k-mesh (15 holes, in PBEsol); by 0.03 eV on average and 0.13 at most with a cutoff of 600 eV and exact projectors (9 holes, in r²SCAN). No shift of a surface species from a free molecule was checked against measurements, and such a one also has the error of the face's vacuum level. The lines are for this coverage, and include the field of the species in the other cells. In three PBEsol tests outside metals, a quarter of the coverage moved a line by 0.14 to 0.37 eV, or 14 to 27% of the species' change to the vacuum level. A line also depends on its structure: bonds 0.02 Å shorter moved one molecule's Hf 4f by 0.22 eV.", "substrate": {"about": "Its own lines are of a hole on one atom near the clean slab's middle, which is only 4 Å under its outermost atoms, moved by their initial-state shifts to the mean of that element's atoms there.", "binding_energy_eV": {"Ge 3d5/2": {"r²SCAN": 33.66, "HSE06": 33.71, "PBEsol": 33.7}}, "standard_deviation_of_those_atoms'_levels_in_r²SCAN_eV": {"Ge": 0.12}, "electronic_permittivity_in_the_slab's_middle_in_r²SCAN": 13.9, "change_of_the_vacuum_level_from_the_clean_face's_in_r²SCAN_eV": -0.31}, "lines": [{"line": "Mg 2p3/2", "atom": "Mg1", "which_is": "Mg in C5H5Mg, bonded to 5 C, and to Ge of the surface", "atoms_like_it_with_itself": 1, "bond_lengths_ang": {"C": [2.3, 2.3, 2.3, 2.3, 2.3], "surface Ge": [2.56]}, "height_over_the_clean_face's_outermost_heavy_atom_ang": 2.5, "binding_energy_eV": {"r²SCAN": 55.36, "HSE06": 55.38, "PBEsol": 55.18}, "shifts": [{"from": "free MgCp2's Mg bonded to 10 C", "eV": {"r²SCAN": -1.3, "HSE06": -1.28, "PBEsol": -1.33}, "initial-state_part_in_r²SCAN_eV": 0.8, "final-state_part_in_r²SCAN_eV": -2.1}], "in_r²SCAN": {"bader_charge_without_and_with_the_hole_e": [1.52, 1.39], "species'_gain_of_bader_electrons_with_the_hole": 0.8, "correction_for_the_hole's_images_already_included_eV": 2.82}}, {"line": "C 1s", "atom": "C2", "which_is": "C in C5H5Mg, bonded to H, 2 C and Mg", "atoms_like_it_with_itself": 5, "bond_lengths_ang": {"H": [1.08], "C": [1.42, 1.42], "Mg": [2.3]}, "height_over_the_clean_face's_outermost_heavy_atom_ang": 4.0, "binding_energy_eV": {"r²SCAN": 289.51, "HSE06": 289.54, "PBEsol": 289.53}, "shifts": [{"from": "free MgCp2's C bonded to H, 2 C and Mg", "eV": {"r²SCAN": -0.46, "HSE06": -0.47, "PBEsol": -0.55}, "initial-state_part_in_r²SCAN_eV": 0.73, "final-state_part_in_r²SCAN_eV": -1.19}], "in_r²SCAN": {"bader_charge_without_and_with_the_hole_e": [-0.23, -1.28], "species'_gain_of_bader_electrons_with_the_hole": 0.19, "correction_for_the_hole's_images_already_included_eV": 3.12}}, {"line": "Ge 3d5/2", "atom": "Ge3", "which_is": "surface Ge bonded to 3 Ge, and to Mg of the species", "atoms_like_it_with_itself": 1, "bond_lengths_ang": {"Ge": [2.46, 2.46, 2.52], "species Mg": [2.56]}, "height_over_the_clean_face's_outermost_heavy_atom_ang": 0.1, "binding_energy_eV": {"r²SCAN": 33.36, "HSE06": 33.43, "PBEsol": 33.45}, "shifts": [{"from": "the substrate's own line", "eV": {"r²SCAN": -0.3, "HSE06": -0.27, "PBEsol": -0.25}, "initial-state_part_in_r²SCAN_eV": -0.35, "final-state_part_in_r²SCAN_eV": 0.05}], "in_r²SCAN": {"bader_charge_without_and_with_the_hole_e": [-0.53, -0.74], "correction_for_the_hole's_images_already_included_eV": 2.35}}], "agreement_of_the_functionals": {"shifts_whose_sign_they_agree_on": 3, "shifts_whose_sign_they_disagree_on": 0, "their_mean_span": "0.06 eV, or 9% of the shifts' mean size"}, "clean_face's_top_atoms'_binding_energies_in_r²SCAN_eV": ["Ge bonded to H and 3 Ge, 0.0 Å deep: 33.81", "Ge bonded to 4 Ge, 1.3 Å deep: 33.65"], "structure": {"about": "In Å, with z along the outward normal. The atoms with lines are numbered, and the rest of the species and the slab's nearest atoms follow.", "cell_ang": [[11.313, 0.0, 0.0], [0.0, 11.313, 0.0], [0.0, 0.0, 25.0]], "atoms": ["Mg1 0.00 0.00 0.00", "C2 -1.04 1.36 1.54", "Ge3 0.43 -0.85 -2.37", "C 0.33 1.72 1.50", "C 1.09 0.60 1.94", "C 0.18 -0.45 2.25", "C -1.14 0.02 2.00", "H -1.87 2.00 1.28", "H 0.73 2.68 1.21", "H 2.16 0.56 2.04", "H 0.44 -1.43 2.62", "H -2.05 -0.54 2.15", "Ge -1.35 -1.84 -3.74", "Ge 1.43 0.93 -3.76", "Ge 2.22 -2.62 -2.48", "H -3.03 2.62 -1.05", "H 2.90 2.29 -1.05", "H 2.63 -3.04 -1.05"]}, "run_times": ["the ground state of a slab in VASP, in PBEsol and then r²SCAN, with its answer to a field (90 atoms): 1,643 s on 16 vCPUs (AMD EPYC).", "the ground state of a slab in VASP, in PBEsol and then r²SCAN and then HSE06 (90 atoms): 1,934 s on 16 vCPUs (AMD EPYC).", "a core hole of a slab in VASP, in PBEsol and then r²SCAN, 3 runs (90 atoms): 509 to 749 s each on 16 vCPUs (AMD EPYC, Intel Xeon).", "a core hole of a slab in VASP, in PBEsol and then r²SCAN and then HSE06, 3 runs (90 atoms): 1,474 to 2,511 s each on 16 vCPUs (AMD EPYC, Intel Xeon)."]}